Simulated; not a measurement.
{"formula": "PaPu4S5", "space_group": "P-1", "property": "effective masses", "method": {"name": "r²SCAN without spin–orbit coupling or phonons, as the bare bands' conductivity masses, averaged over each edge's carriers at 300 K", "program": "The DFT code and BoltzTraP2 26.3.1", "known_error": "Our tests don't cover masses that fail their checks, or that are from a gap under 0.1 eV."}, "notes": ["Carrier masses, by BoltzTraP2 on the DFT code's bands in r²SCAN without spin–orbit coupling, whose gap is 0.08 eV. They are averaged over the carriers in all of a band edge's valleys at 300 K, with one relaxation time. The figures in these notes are only a guide, and aren't given as values.", "In reality an actinide's 5f bands are much changed by spin–orbit coupling and by correlation, which are left out, so the figures for any edge that is made of them are only a rough guide.", "The remaining notes are on the crystal's structure and ground state.", "Few compounds of Pa have been made, so a missing competing phase is likelier than usual.", "A partly filled 5f shell has several states in r²SCAN, and a calculation can end in one that is up to 0.1 eV per atom above the lowest, with another gap and another ranking of the magnetic orders. In our tests, r²SCAN's volumes for metals with moments on uranium, plutonium or americium ran from 6% too small to 15% too large. An order of the 5f electrons can distort a crystal far more here than it really does: in our tests it strained a cubic one by 3.5%.", "r²SCAN puts the filled 5f levels of protactinium and plutonium too high and the empty ones too low, so the real gap may be much wider than r²SCAN's.", "r²SCAN can choose the wrong magnetic order, or give one to a crystal that really has none."], "caution": "Some of these results are doubtful; see the notes after them.", "structure": {"cell": {"a": 5.603, "b": 6.69, "c": 6.804, "alpha": 80.58, "beta": 69.5, "gamma": 66.55}, "sites": [["Pa", "1a", 0, 0, 0], ["Pu", "2i", 0.2008, 0.3989, 0.201], ["Pu", "2i", 0.4022, 0.7985, 0.3988], ["S", "1d", 0.5, 0, 0], ["S", "2i", 0.0996, 0.1983, 0.6023], ["S", "2i", 0.2973, 0.6027, 0.8016]], "relaxed_in": "r²SCAN", "starting_structure": "a calculated one from the Alexandria database"}, "values": {"electron_mass_mₑ": null, "hole_mass_mₑ": null}, "ground_state": {"method": "r²SCAN", "program": "dft", "energy_above_hull_meV_per_atom": 0, "magnetic_order": "antiferromagnetic"}, "notes_on_the_results": {"notes": ["Electrons: 3.43 mₑ at 20° from b, 4.72 at 5° from [1−11] and 9.56 at 23° from [10−1], with a harmonic mean of 4.93. Their density-of-states mass, with all bands and valleys, is 5.86 mₑ. At the edge's own wavevector, the next band of its spin lies 0.17 eV higher. Among the states within 0.1 eV of the edge, that vertical distance falls to about 0.01 eV.", "Holes: 2.14 mₑ at 13° from b, 3.46 at 13° from [101] and 5.73 at 16° from [10−1], with a harmonic mean of 3.22. Their density-of-states mass, with all bands and valleys, is 3.90 mₑ. At the edge's own wavevector, the next band of its spin lies 0.05 eV lower. Among the states within 0.1 eV of the edge, that vertical distance falls to zero.", "The magnetic cell is twice as large as the crystal's primitive cell. That folds the bands, so the next band can be the same one, brought from another wavevector.", "With a gap under 0.1 eV the masses are unsure, since a slight error in the levels could close it, or change a light mass greatly.", "The remaining notes are on the crystal's structure and ground state.", "The crystal's relaxation began in space group I4/m with 10 atoms in the primitive cell, and didn't keep that symmetry.", "The ground state's moments on protactinium and plutonium are the spins alone, without the orbital moments that spin–orbit coupling brings. The real moments on protactinium and plutonium, and their order, may be quite different, and in many such metals they vanish."]}, "run_times": {"this_property": ["r²SCAN single point with band energies, 6 runs (20 atoms, 216 k-points, spin-polarised): from 6.1 min (bands at 320 k-points) to 31 min (bands at 263 k-points) on 16 vCPUs, summing to 77 min.", "BoltzTraP2, band interpolation and Boltzmann transport (20 atoms, 32 bands, 566 irreducible k-points): 10 s on 4 vCPUs (AMD EPYC).", "Together these used 21 vCPU-hours."]}}